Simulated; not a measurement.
{"formula": "C13H14BrNO2S2", "space_group": "P-1", "property": "band gap", "method": {"name": "HSE06, without phonons or spin–orbit coupling, but for the values that name the coupling", "program": "dft", "known_error": ""}, "notes": ["HSE06's band edges were sought on its k-mesh, at points where the ground state's bands lie at or near their edges, and where its own levels pointed to a narrower gap. So a place that symmetry doesn't fix is usually taken from those bands, and is only rough.", "Coordinates of k are in the reciprocal axes of the conventional cell."], "values": {"band_gap_eV": 3.01, "gap_type": "indirect, but nearly direct", "valence_top_at": "near k = (0.53, 0.32, −0.32)", "conduction_bottom_at": "zone-boundary point k = (0.5, 0, 0.5)", "least_direct_gap_eV": 3.02, "least_direct_gap_at": "zone-boundary point k = (0.5, 0, 0.5)", "band_gap_with_spin_orbit_eV": 3.01}, "structure": {"cell": {"a": 8.547, "b": 9.042, "c": 10.802, "alpha": 72.55, "beta": 79.94, "gamma": 61.67}, "sites": [["C", "2i", 0.0138, 0.2255, 0.2546], ["C", "2i", 0.0391, 0.7734, 0.5143], ["C", "2i", 0.067, 0.0878, 0.197], ["C", "2i", 0.0806, 0.345, 0.1992], ["C", "2i", 0.1067, 0.7656, 0.6281], ["C", "2i", 0.1784, 0.0725, 0.0874], ["C", "2i", 0.1757, 0.8123, 0.0898], ["C", "2i", 0.1905, 0.3342, 0.0872], ["C", "2i", 0.2402, 0.1988, 0.0301], ["C", "2i", 0.2685, 0.7664, 0.6207], ["C", "2i", 0.4033, 0.3069, 0.8621], ["C", "2i", 0.395, 0.3348, 0.5032], ["C", "2i", 0.4272, 0.9084, 0.7239], ["H", "2i", 0.0189, 0.9921, 0.2421], ["H", "2i", 0.0309, 0.8678, 0.098], ["H", "2i", 0.2267, 0.7225, 0.0279], ["H", "2i", 0.2346, 0.4332, 0.0451], ["H", "2i", 0.229, 0.7451, 0.1867], ["H", "2i", 0.2901, 0.4308, 0.824], ["H", "2i", 0.318, 0.0259, 0.6736], ["H", "2i", 0.3294, 0.3334, 0.5994], ["H", "2i", 0.3388, 0.2884, 0.4493], ["H", "2i", 0.3738, 0.4667, 0.4536], ["H", "2i", 0.496, 0.2621, 0.7832], ["H", "2i", 0.4722, 0.322, 0.93], ["H", "2i", 0.4393, 0.9231, 0.8178], ["H", "2i", 0.4479, 0.1186, 0.3325], ["O", "2i", 0.2324, 0.9431, 0.0275], ["O", "2i", 0.3464, 0.1766, 0.9224], ["N", "2i", 0.025, 0.2143, 0.5769], ["S", "2i", 0.3691, 0.7307, 0.7616], ["S", "2i", 0.3715, 0.8065, 0.4684], ["Br", "2i", 0.0243, 0.5302, 0.2742]], "relaxed_in": "r²SCAN+rVV10", "starting_structure": "a measured one from the Crystallography Open Database"}, "ground_state": {"method": "r²SCAN+rVV10", "program": "dft", "energy_above_hull_meV_per_atom": 286, "band_gap_eV": 2.25, "magnetic_order": "none"}, "notes_on_the_results": {"notes": ["At their nearest, the two edges' k-points lie 0.25 Å⁻¹ apart.", "Spin–orbit coupling doesn't change the gap in r²SCAN on this structure, and so is taken not to change HSE06's.", "The remaining notes are on the crystal's structure and ground state.", "Its volume ends 8% smaller than in the measured structure from which it began. The calculation leaves out thermal and zero-point expansion."]}, "run_times": {"this_property": ["HSE06 single point with band energies (66 atoms, 18 k-points, bands at 7 k-points): 50 s on 32 vCPUs (Intel Xeon).", "r²SCAN single point, 2 runs (66 atoms): 10 s (18 k-points) and 29 s (60 k-points) on 16 vCPUs (Intel Xeon).", "r²SCAN single point with band energies, 3 runs (66 atoms, 18 k-points): from 21 s (bands at 30 k-points) to 62 s (bands at 98 k-points) on 16 vCPUs (Intel Xeon), summing to 1.9 min.", "r²SCAN+SOC single point with band energies (66 atoms, 18 k-points, with a search for the band edges over many further k-points): 53 s on 16 vCPUs (Intel Xeon).", "Together these used 81 vCPU-minutes.", "Of these, the runs added for a study of the band edges with spin–orbit coupling (methods run: r²SCAN, r²SCAN+SOC) used 55 vCPU-minutes.", "A calculation may also rest on runs that weren't added for it."]}}